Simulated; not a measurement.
{"formula": "DyCo3B2", "space_group": "P6/mmm", "property": "shifts of the vibrations at Γ with pressure", "method": {"name": "harmonic modes at Γ, from force constants by displacements in r²SCAN, in cells with 2% less and more volume, with the shape and atoms relaxed, in the same magnetic order", "program": "Our DFT code, with our own scripts for the modes and their slopes", "known_error": "In our only test on a metal, Sb, the slope was nearly twice the measured one, while in 14 insulators without moments, half of 62 measured slopes, all under 10 cm⁻¹ per GPa, were met within 0.4."}, "notes": ["A Grüneisen parameter is −d ln ν/d ln V, and a slope is that times the frequency over the bulk modulus, both at zero pressure and 0 K.", "In our tests, two codes' Grüneisen parameters differed by up to 0.15 for lines above 170 cm⁻¹, and mostly by up to 0.4 for those from 90 to 150, and none under 90 was compared. For a line near 90 cm⁻¹ that pressure softens fast, they were −5.9 and −4.4.", "In our tests on 20 non-magnetic metals in r²SCAN, 1.5 times the k-points along each axis changed the highest line's Grüneisen parameter by 3% or less in 18, and by 10 and 14% in the other two.", "The magnetic order lowers the symmetry, and so splits some lines. Their means are given.", "The k-points can move a metal's low modes far: in our tests a denser mesh raised one by half in one metal, and made a large imaginary one real in another.", "Our tests of these vibrations against measurement had no crystal with a partly filled 4f shell in the core.", "The remaining notes are on the crystal's structure and ground state.", "Dy is calculated as trivalent, with its 4f electrons held in the core, so their moment and levels are left out. Its PAW file is pslibrary's, regenerated with an added f projector that was set by agreement with VASP.", "r²SCAN puts the magnetic metals Cr, Fe and Co too low in energy beside many of their compounds, so one that has been made can seem unstable, most of all where that element is among its competing phases.", "r²SCAN can give a metal moments that are too large, or that the real one lacks, and can choose the wrong order."], "caution": "Some of these results are doubtful; see the notes after them.", "structure": {"cell": {"a": 5.022, "c": 2.936}, "sites": [["Dy", "1a", 0, 0, 0], ["Co", "3g", 0.5, 0, 0.5], ["B", "2c", "1/3", "2/3", 0]], "relaxed_in": "r²SCAN", "starting_structure": "a measured one from the Crystallography Open Database"}, "values": {"highest_mode_slope_cm-1_per_GPa": 5.6, "highest_mode_gruneisen_parameter": 1.94, "least_gruneisen_parameter_of_modes_from_50_cm-1": 0.6, "modes": [{"frequency_cm-1": 141, "symmetry": "A2u", "allowed_in": "infrared", "gruneisen_parameter": 1.1, "slope_cm-1_per_GPa": 0.7, "kinetic_energy_and_motion": "Dy 55%, Co 39%"}, {"frequency_cm-1": 148, "symmetry": "E1u", "allowed_in": "infrared", "gruneisen_parameter": 2.1, "slope_cm-1_per_GPa": 1.5, "kinetic_energy_and_motion": "Dy 54%, Co 42%"}, {"frequency_cm-1": 191, "symmetry": "B1u", "allowed_in": "neither Raman nor infrared", "gruneisen_parameter": 0.6, "slope_cm-1_per_GPa": 0.5, "kinetic_energy_and_motion": "Co 100%"}, {"frequency_cm-1": 216, "symmetry": "E2u", "allowed_in": "neither Raman nor infrared", "gruneisen_parameter": 2.07, "slope_cm-1_per_GPa": 2.1, "kinetic_energy_and_motion": "Co 100%"}, {"frequency_cm-1": 281, "symmetry": "E1u", "allowed_in": "infrared", "gruneisen_parameter": 1.02, "slope_cm-1_per_GPa": 1.4, "kinetic_energy_and_motion": "Co 87%"}, {"frequency_cm-1": 380, "symmetry": "B2u", "allowed_in": "neither Raman nor infrared", "gruneisen_parameter": 1.74, "slope_cm-1_per_GPa": 3.1, "kinetic_energy_and_motion": "Co 100%"}, {"frequency_cm-1": 425, "symmetry": "E1u", "allowed_in": "infrared", "gruneisen_parameter": 2.1, "slope_cm-1_per_GPa": 4.3, "kinetic_energy_and_motion": "B 78%, Co 22%; stretches Co–B"}, {"frequency_cm-1": 547, "symmetry": "A2u", "allowed_in": "infrared", "gruneisen_parameter": 2.38, "slope_cm-1_per_GPa": 6.2, "kinetic_energy_and_motion": "B 88%; stretches Co–B"}, {"frequency_cm-1": 562, "symmetry": "E2g", "allowed_in": "Raman", "gruneisen_parameter": 1.44, "slope_cm-1_per_GPa": 3.9, "kinetic_energy_and_motion": "B 100%; stretches Co–B"}, {"frequency_cm-1": 607, "symmetry": "B1g", "allowed_in": "neither Raman nor infrared", "gruneisen_parameter": 1.94, "slope_cm-1_per_GPa": 5.6, "kinetic_energy_and_motion": "B 100%; stretches Co–B"}], "bulk_modulus_GPa": 209, "percent_change_of_axes_for_1_percent_of_volume": {"a": 0.32, "c": 0.36}}, "ground_state": {"method": "r²SCAN", "program": "our DFT code", "energy_above_hull_meV_per_atom": 20, "magnetic_order_without_4f_moments": "antiferromagnetic"}, "notes_on_the_results": {"notes": ["If it's really a metal, free electrons largely hide the infrared lines.", "A separate calculation of its harmonic spectrum, by frozen waves, found no imaginary mode at its own wavevectors."]}, "run_times": {"this_property": ["Our DFT code, r²SCAN relaxation in a fixed cell, 6 runs (12 atoms, 672 k-points, spin-polarised): from 26 s (1 step) to 48 s (3 steps) on 16 vCPUs (AMD EPYC), summing to 3.5 min.", "Our DFT code, r²SCAN finite-difference Γ-point phonons with their ground state, 3 runs (12 atoms, 672 k-points, spin-polarised): 28 to 53 min each on 16 vCPUs (Intel Xeon), summing to 2.0 h.", "Together these used 33 vCPU-hours."]}}